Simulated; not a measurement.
{"formula": "Li4Ba2InSb3", "space_group": "P-4m2", "property": "band gap", "method": {"name": "HSE06, without phonons or spin–orbit coupling", "program": "dft", "known_error": "In our tests HSE06 closed several narrow gaps, of up to 0.3 eV, and an optical one of 0.75 eV. A zero can also be false where the real crystal has a lower symmetry."}, "caution": "The crystal's structure or ground state is in some doubt; see the notes after the results.", "values": {"band_gap_eV": 0.0, "sizes_of_the_largest_moments_within_atomic_spheres_μB": {"In": 0.13}}, "structure": {"cell": {"a": 4.761, "c": 11.66}, "sites": [["Li", "1a", 0, 0, 0], ["Li", "1b", 0.5, 0.5, 0], ["Li", "2g", 0, 0.5, 0.3635], ["Ba", "2g", 0, 0.5, 0.7652], ["In", "1c", 0.5, 0.5, 0.5], ["Sb", "1d", 0, 0, 0.5], ["Sb", "2g", 0, 0.5, 0.1324]], "relaxed_in": "r²SCAN+rVV10", "starting_structure": "a calculated one from the Alexandria database"}, "ground_state": {"method": "r²SCAN+rVV10", "program": "dft", "energy_above_hull_meV_per_atom": 71, "band_gap_eV": 0.0, "band_gap_with_spin_orbit_eV": 0.0, "magnetic_order": "ferromagnetic", "kind_of_order_is_decided_in_this_method": false}, "notes_on_the_results": {"notes": ["Neither spin has a gap at the Fermi level in HSE06.", "The remaining notes are on the crystal's structure and ground state.", "The magnetic order is undecided, since no order with opposed spins was tried. DFT often gives a metal weak moments that the real one lacks, so this one's may not be real."]}, "run_times": {"this_property": ["HSE06 single point with band energies (10 atoms, 64 k-points, bands at 5 k-points, spin-polarised): 85 s on 16 vCPUs (Intel Xeon)."]}}